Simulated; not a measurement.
{"formula": "TlBi2PuO8", "space_group": "C2/m", "property": "effective masses", "method": {"name": "r²SCAN without spin–orbit coupling or phonons, as the bare bands' conductivity masses, averaged over each edge's carriers at 300 K", "program": "The DFT code and BoltzTraP2 26.3.1", "known_error": "We have no test on magnets or on f bands, whose masses depend strongly on the functional."}, "notes": ["A carrier's mass is the harmonic mean over directions.", "The distance to the next band is the least at one k-point, among the states within 0.1 eV of the edge.", "The moments are held in their order, which a real crystal may have lost at 300 K. Another order, even of nearly the same energy, can halve or double a heavy mass.", "In reality an actinide's 5f bands are much changed by spin–orbit coupling and by correlation, which are left out, so the figures for any edge that is made of them are only a rough guide.", "The remaining notes are on the crystal's structure and ground state.", "A partly filled 5f shell has several states in r²SCAN, and a calculation can end in one that is up to 0.1 eV per atom above the lowest, with another gap and another ranking of the magnetic orders.", "r²SCAN puts the filled 5f levels of plutonium too high and the empty ones too low, so the real gap may be much wider than r²SCAN's, as it was by 1.5 to 2 eV in our tests of three dioxides.", "r²SCAN can choose the wrong magnetic order, or give one to a crystal that really has none."], "caution": "Some of these results are doubtful; see the notes after them.", "structure": {"cell": {"a": 7.48, "b": 6.984, "c": 7.319, "beta": 92.07}, "sites": [["Tl", "2a", 0, 0, 0], ["Bi", "4i", 0.4784, 0, 0.7492], ["Pu", "2c", 0, 0, 0.5], ["O", "4g", 0, 0.2896, 0], ["O", "4h", 0, 0.2918, 0.5], ["O", "4i", 0.1669, 0, 0.3183], ["O", "4i", 0.194, 0, 0.7265]], "relaxed_in": "r²SCAN", "starting_structure": "a calculated one from the Alexandria database"}, "values": {"electron_mass_mₑ": 1.9, "electron_masses_by_direction_mₑ": {"along b": 1.3, "at 17° from the normal to the ab plane": 1.4, "at 17° from a": 23}, "electron_density_of_states_mass_mₑ": 2.9, "effective_density_of_conduction_states_at_300_K_per_cm3": 1.2e+20, "distance_to_the_next_conduction_band_of_its_spin_eV": 0.13, "hole_mass_mₑ": 1.3, "hole_masses_by_direction_mₑ": {"along b": 0.8, "at 9° from the normal to the ab plane": 1.2, "at 9° from a": 4.4}, "hole_density_of_states_mass_mₑ": 3.9, "effective_density_of_valence_states_at_300_K_per_cm3": 2e+20, "distance_to_the_next_valence_band_of_its_spin_eV": 0.24}, "ground_state": {"method": "r²SCAN", "program": "dft", "energy_above_hull_meV_per_atom": 79, "magnetic_order": "antiferromagnetic"}, "notes_on_the_results": {"notes": ["The gap of these bands, 0.48 eV, is well under HSE06's, 1.27, so their edges may be other states than the real ones, or have other shapes.", "The magnetic cell is twice as large as the crystal's primitive cell. That folds the bands, so the next band can be the same one, brought from another wavevector.", "The remaining notes are on the crystal's structure and ground state.", "The ground state's moments on plutonium are the spins alone, without the orbital moments that spin–orbit coupling brings. The real moments on plutonium, and their order, may be quite different, or they may vanish."]}, "run_times": {"this_property": ["r²SCAN single point with band energies, 6 runs (24 atoms, 96 k-points, spin-polarised): from 83 s (bands at 42 k-points) to 3.9 min (bands at 279 k-points) on 16 vCPUs (Intel Xeon), summing to 16 min.", "BoltzTraP2, band interpolation and Boltzmann transport (24 atoms, 10 bands, 570 irreducible k-points): 22 s on 4 vCPUs (AMD EPYC).", "Together these used 4.3 vCPU-hours."]}}